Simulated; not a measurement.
{"formula": "Cu3AsSeS3", "space_group": "Cm", "property": "lattice thermal conductivity", "of": {"temperature_K": 300}, "method": {"name": "the phonons' Boltzmann equation with three-phonon, four-phonon and isotope scattering but none by electrons, and wave-like tunnelling between branches, on forces from r²SCAN", "program": "The DFT code, phono3py 4.13 and FourPhonon 1.3, with our own scripts for the force constants", "known_error": "In our test of r²SCAN near 300 K on 44 crystals that are bonded in three dimensions, it lay typically 13% above single crystals' measured values and 50% above polycrystals', and one in ten was off by a factor of 2. None of those was a metal or a magnet, or held hydrogen."}, "notes": ["Se and S are ordered here on sites with like surroundings, over which a real sample may mix them at random. The conductivity is the ordered model's. Scattering by disorder is left out, so the disordered alloy's may be several times lower, above all where it mixes unlike masses.", "The conductivity is a mean over directions, for the perfect lattice as it is at 0 K, whether or not that survives to this temperature.", "The force constants were fitted to the forces in 178 randomly displaced supercells, without the long-range forces of Born charges, which need a gap.", "In r²SCAN the crystal has no gap, or one of under 0.1 eV. Heat that electrons carry, which is most of a good metal's, is left out, and so is their scattering of phonons. In our test, InAs, InSb and black phosphorus, whose calculated gaps are under 0.1 eV, came within 13% of their measured conductivities. Cu, TiC and θ-TaN came within 15% of the lattice's part in published calculations that have that scattering, but W was 4 times as high. Al was about 2 to 3.5 times as high as published even without it. TiN, HfN, TaC and NbC, which were checked for their high values, were 4 to 9 times as high as published lattice parts.", "The strongest bonds set the cubic forces' share, which says little of a loosely held atom.", "The carriers' medians are weighted by the heat that each mode carries, and that of the free path needn't be the product of the other two. These medians follow whichever modes still carry the heat, so more scattering can raise them.", "Branches are counted from the lowest at each wavevector.", "The phonons' mesh has 1,458 wavevectors, and a listed mode's share of the heat is that of all its equivalent wavevectors together. The modes nearest Γ also stand for the longer waves that the mesh misses, so their shares, and those of the lowest frequencies, depend on the mesh.", "Tunnelling between branches is in the conductivity, and is left out of the shares of the heat and of the medians.", "The grains' walls are taken to scatter every phonon. The values by axis within one grain have the bulk crystal's tunnelling.", "An element's sites are numbered in the order in which the structure lists them.", "The heat capacity and the diffusivity too are the vibrations' alone.", "The supercells' electrons are smeared by 0.2 eV, which weakens any anomaly that comes from the Fermi surface.", "Wavevectors q are in the reciprocal axes of the conventional cell.", "The remaining notes are on the crystal's structure and ground state.", "r²SCAN puts Cu's and Ag's filled d levels too high, so such a compound's gap is typically 0.6 to 1.1 eV too narrow, and can close."], "values": {"conductivity_W_per_m_K": 4.1, "conductivity_by_axis_W_per_m_K": {"a": 4.5, "b": 3.9, "c": 4.0}, "principal_conductivities_W_per_m_K": [3.8, 3.9, 4.5], "isotopically_pure_conductivity_W_per_m_K": 4.1, "conductivity_in_100_nm_grains_W_per_m_K": 2.1, "conductivity_by_axis_within_one_100_nm_grain_W_per_m_K": {"a": 2.2, "b": 2.1, "c": 2.0}, "frequency_below_which_heat_is_carried_in_100_nm_grains_cm-1": {"50%": 45, "90%": 93}, "percent_of_heat_by_the_lowest_three_branches_in_100_nm_grains": 80, "lattice_thermal_diffusivity_mm2_per_s": 2.0, "isochoric_heat_capacity_MJ_per_m3_K": 2.03, "heat_carriers": {"median_free_path_nm": 110, "median_speed_km_per_s": 2.5, "median_lifetime_ps": 39, "percent_of_heat_capacity_that_carries_half_the_heat": 0.3}, "frequency_below_which_heat_is_carried_cm-1": {"50%": 35, "90%": 70}, "percent_of_heat_by_frequency_cm-1": {"0 to 20": 19, "20 to 30": 17, "30 to 40": 27, "40 to 50": 12, "50 to 60": 11, "60 to 70": 4, "70 to 80": 2, "80 to 90": 2, "90 to 100": 2, "over 100": 4}, "percent_of_heat_by_branch": {"1": 36, "2": 26, "3": 28, "4": 1, "5": 1, "6": 2, "7 to 24": 6}, "modes_that_carry_the_most_heat": [{"branch": 3, "at": "q = (1/9, 0, 0)", "equivalent_wavevectors": 2, "frequency_cm-1": 32, "speed_km_per_s": 5.2, "lifetime_ps": 73, "percent_of_heat": 3.6}, {"branch": 3, "at": "q = (1/9, 1/9, 0)", "equivalent_wavevectors": 4, "frequency_cm-1": 38, "speed_km_per_s": 4.8, "lifetime_ps": 49, "percent_of_heat": 3.3}, {"branch": 3, "at": "q = (0, 0, 1/9)", "equivalent_wavevectors": 2, "frequency_cm-1": 32, "speed_km_per_s": 4.5, "lifetime_ps": 78, "percent_of_heat": 3.0}, {"branch": 1, "at": "q = (1/9, 1/9, −1/9)", "equivalent_wavevectors": 4, "frequency_cm-1": 18, "speed_km_per_s": 2.9, "lifetime_ps": 110, "percent_of_heat": 2.8}, {"branch": 3, "at": "q = (1/9, 0, −1/9)", "equivalent_wavevectors": 2, "frequency_cm-1": 32, "speed_km_per_s": 5.2, "lifetime_ps": 57, "percent_of_heat": 2.8}, {"branch": 3, "at": "q = (1/9, 1/9, −1/9)", "equivalent_wavevectors": 4, "frequency_cm-1": 38, "speed_km_per_s": 4.8, "lifetime_ps": 42, "percent_of_heat": 2.8}, {"branch": 3, "at": "q = (0, 1/9, 0)", "equivalent_wavevectors": 2, "frequency_cm-1": 25, "speed_km_per_s": 4.9, "lifetime_ps": 75, "percent_of_heat": 2.7}, {"branch": 1, "at": "q = (1/9, 1/9, 0)", "equivalent_wavevectors": 4, "frequency_cm-1": 18, "speed_km_per_s": 2.9, "lifetime_ps": 110, "percent_of_heat": 2.6}], "heat_capacity_weighted_anharmonic_linewidth_percent_of_frequency": 3.4, "cubic_forces_at_classical_thermal_displacements_percent_of_harmonic": 25, "four_phonon_percent_of_heat_carrying_phonons_scattering": 11, "tunnelling_percent_of_conductivity": 4}, "structure": {"cell": {"a": 7.575, "b": 7.509, "c": 6.509, "beta": 125.25}, "sites": [["Cu", "2a", 0, 0, 0], ["Cu", "4b", 0.0046, 0.2646, 0.5262], ["As", "2a", 0.4894, 0, 0.0105], ["Se", "2a", 0.8767, 0, 0.2711], ["S", "2a", 0.3696, 0, 0.26], ["S", "4b", 0.3698, 0.2468, 0.7586]], "relaxed_in": "r²SCAN", "starting_structure": "a calculated one from the Open Quantum Materials Database"}, "ground_state": {"method": "r²SCAN", "program": "dft", "energy_above_hull_meV_per_atom": 33, "magnetic_order": "none"}, "notes_on_the_results": {"notes": ["The direction of the lowest principal value lies 9° from the normal to a and b.", "The conductivity would be 12% higher without four-phonon scattering, and unchanged in the relaxation-time approximation.", "Our own correction for the longest sound waves, which phono3py's mesh samples poorly, gives 17% of the conductivity.", "Tunnelling isn't calculated again for the mean values without four-phonon scattering, with one isotope of each element and in grains, but is held at 0.15 W/(m K).", "By the fitted force constants, the lowest optical mode at Γ is 71 cm⁻¹, with 75% of its kinetic energy on Cu (43% on Cu2 and 32% on Cu1), 12% on Se and 11% on S; and the lowest mode of the waves that double the cell, at q = (0, 0, 1/2), is 54 cm⁻¹, moving the atoms mostly along b, with 62% of its kinetic energy on Cu (62% on Cu2) and 28% on Se.", "A separate calculation of its harmonic spectrum, by frozen waves, found no imaginary mode at its own wavevectors."]}, "run_times": {"this_property": ["Drawing of randomly displaced supercells: 2 s on 4 vCPUs (AMD EPYC).", "r²SCAN single point, 182 runs: from 14 s (24 atoms, 45 k-points) to 93 s (40 atoms, 72 k-points) on 16 vCPUs (AMD EPYC), summing to 86 min.", "phono3py and FourPhonon, phonon Boltzmann transport with three-phonon scattering and randomly sampled four-phonon processes, after a fit of force constants to given forces (8 atoms, 1,458 three-phonon q-points): 5.0 min on 16 vCPUs (AMD EPYC).", "Together these used 24 vCPU-hours."]}}